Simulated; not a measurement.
{"step": "CH2CNCH* + O* → CH2CNC* + OH*", "face": "Ir(111)", "about": "Part of a network of reactions for the thermal atomic layer deposition of Ir on itself. The slab was cut from the crystal at rev-vdW-DF2's lattice (a = 3.859 Å), and is 11.1 Å thick, with its lowest 67% of atoms held. In rev-vdW-DF2's tests of this slab with Cl, CO and an adatom, a finer k-mesh than the energies' moved an energy of adsorption by up to 0.02 eV (1.0%), a wider cell (where the site was the same) by 0.05 eV (2.3%), and more held layers by 0.06 eV (2.9%), where the percentages are of those energies' mean size.", "method": "Plane-wave PAW DFT in our DFT code. rev-vdW-DF2 made the structures and vibrations, from starts that learned potentials proposed, and r²SCAN+rVV10, optB88-vdW and RPBE are single points on those structures. optB88-vdW is close kin to rev-vdW-DF2, so their agreement shows little, and RPBE has no dispersion, so it binds large fragments too weakly. A star marks what is adsorbed. Each fragment is alone in its cell on a clean face, where a film that grows is crowded and rough. Energies are electronic, with no zero-point energy unless they say so. The slab is Ir96, with its lowest 64 atoms held, in a cell of 1.03 nm² by 27.5 Å, with a dipole correction. Its k-mesh is 2×2 shifted for structures and 3×3 shifted for energies, which are extrapolated from a Gaussian smearing of 0.2 eV. Each energy had a search for lower electronic states. rev-vdW-DF2's also tested for a magnet, and the other methods have spin only where it found one. Wavenumbers are with the slab held still, so by the reduced mass the stretch of a bond to one of its atoms is too low, by up to about half where that atom is much the lighter. Reactants and products are each at their lowest found, and apart, from runs that aren't among those timed here. Atoms count as bonded within 1.22 times the sum of their covalent radii plus 0.1 Å, and hollows of different stacking aren't told apart.", "search": "The learned potential PET-MAD began 18 scans and 40 guesses with the bonds half made, and refined the lowest, which it also tried at 24 other places. Another learned potential climbed from 32 copies of the lowest tops. DFT tried 2 of the lowest paths, and a lower one may exist. Moves between sites and conformers are taken to be faster than the step. One calculator jumped between all these structures, which is the likely cause of any warning on its trajectory's energy.", "known_errors": ["Against 15 barriers of small molecules on Ru, Rh, Ir and NiAl, derived from measurements (three are those of functionals that match molecular beams, one of them RPBE), the mean absolute error was 0.41 eV (46% of the mean size) in rev-vdW-DF2, 0.50 (55%) in r²SCAN+rVV10, 0.35 (39%) in optB88-vdW and 0.16 (18%) in RPBE. On average rev-vdW-DF2 put the 7 from the gas 0.56 eV (77%) too low, the 5 splittings on the surface 0.29 eV (31%) too low and the 3 recombinations 0.28 eV (22%) too high. In rev-vdW-DF2, 29 differences between them of over 0.2 eV (0.87 on average) were 58% off, and 86% had the right sign. So rev-vdW-DF2 missed our pass mark (0.2 eV and 25%, with differences under 50% off and 85% right in sign). RPBE met it. Trends between faces are barely tested. No measured case had a halogen, a precursor or a large ligand, or was on Mo or a silicide.", "A random 162 steps were searched again on PET-MAD alone, about three times as hard and from another seed. In rev-vdW-DF2 its top was over 0.1 eV lower (about 14% of a typical barrier) in 24, and that much higher in 11. Only 10 of the lower ones were converged saddles that lead to the products, and those were at most 0.5 eV lower.", "As a test of the program alone, VASP made r²SCAN+rVV10 single points on the same structures for 1099 steps of smaller fragments without spin. Its barriers differed from our DFT code's by a mean 0.004 eV (0.6% of their mean size), and by at most 0.03."], "outcome": "The top is a saddle that was converged on DFT's forces, with a negative curvature along its mode. DFT relaxations from its two sides gave the structures before and after it. Those could stop at 0.05 eV/Å, so either may be a shelf and no true minimum.", "top_above_the_reactants_eV": {"rev-vdW-DF2": 1.44, "r²SCAN+rVV10": 1.37, "optB88-vdW": 1.58, "RPBE": 1.58, "range": "0.21 eV, 14% of their mean size (0.21 eV without RPBE)"}, "reaction_energy_eV": {"rev-vdW-DF2": 0.38, "r²SCAN+rVV10": 0.22, "optB88-vdW": 0.52, "RPBE": 0.49, "range": "0.30 eV, 75% of their mean size (0.30 eV without RPBE)", "signs": "agree"}, "rates": {"about": "By transition-state theory, at kT/h over the highest in free energy of the top and the two sides, with no tunnelling, diffusion or count of equivalent paths. Where two fragments meet, a constant is per site, and is to be multiplied by both coverages. The adsorbate's atoms vibrate harmonically on a rigid slab, with imaginary modes and those under 50 cm⁻¹ raised to that, which understates the entropy of what is loosely bound.", "°C": [200, 300, 400], "forward": {"rev-vdW-DF2_zero_point_change_to_the_top_eV": -0.15, "rev-vdW-DF2_prefactor_over_the_top_at_300_°C_per_s": "7.7e+12", "log10_rate_constant_per_s": {"rev-vdW-DF2": [-0.9, 1.6, 3.3], "r²SCAN+rVV10": [-0.2, 2.1, 3.8], "optB88-vdW": [-2.3, 0.4, 2.3], "RPBE": [-2.4, 0.3, 2.2], "range": [2.2, 1.8, 1.6], "range_without_RPBE": [2.1, 1.7, 1.5]}}, "backward": {"rev-vdW-DF2_zero_point_change_to_the_top_eV": -0.15, "rev-vdW-DF2_prefactor_over_the_top_at_300_°C_per_s": "9.6e+12", "log10_rate_constant_per_s": {"rev-vdW-DF2": [3.2, 5.0, 6.2], "r²SCAN+rVV10": [2.2, 4.1, 5.5], "optB88-vdW": [3.3, 5.0, 6.2], "RPBE": [2.9, 4.7, 6.0], "range": [1.1, 0.9, 0.7], "range_without_RPBE": [1.1, 0.9, 0.7]}}}, "in_rev-vdW-DF2": {"apart": {"CH2CNCH*": "C to 1 Ir (×2); C to 2 Ir", "O*": "O to 3 Ir", "CH2CNC*": "C to 3 Ir; N to 1 Ir; C to 2 Ir; C to 1 Ir", "OH*": "O to 2 Ir"}, "along_the_path": {"before": {"eV_against_the_top_on_the_structures_mesh": -1.36, "parting_C1–H2_Å": 1.1, "forming_H2–O8_Å": 2.46, "bonded": "C to 2 Ir; N to 1 Ir; C to 3 Ir; C to 1 Ir; O to 3 Ir"}, "top": {"eV_against_the_top_on_the_structures_mesh": 0.0, "parting_C1–H2_Å": 1.41, "forming_H2–O8_Å": 1.23, "bonded": "C to 3 Ir; N to 1 Ir; C to 2 Ir; C to 1 Ir; O to 2 Ir"}, "after": {"eV_against_the_top_on_the_structures_mesh": -0.67, "parting_C1–H2_Å": 2.33, "forming_H2–O8_Å": 0.98, "bonded": "C to 3 Ir; N to 1 Ir; C to 2 Ir; C to 1 Ir; O to 2 Ir"}}, "at_the_top": {"bonds_to_the_slab_Å": {"C1–Ir(s)": [1.98, 2.36, 2.48], "N3–Ir(s)": [2.21], "C4–Ir(s)": [2.04, 2.33], "C5–Ir(s)": [2.16], "O8–Ir(s)": [2.04, 2.14]}, "own_bonds_Å": {"C1–N3": 1.35, "N3–C4": 1.41, "C4–C5": 1.46, "C5–H6": 1.09, "C5–H7": 1.1, "H2–O8": 1.23}, "bader_charge_e": -1.11, "bader_charges_e": {"C1": 0.12, "H2": 0.43, "N3": -1.01, "C4": 0.17, "C5": -0.09, "H6": 0.06, "H7": 0.05, "O8": -0.84}, "work_function_eV": {"clean": 5.75, "with_it": 5.49}, "d_band_centre_of_the_bonded_atoms_when_clean_eV": -2.13, "largest_move_of_a_slab_atom_Å": 0.12, "wavenumbers_cm-1": "1577i 142 212 231 262 346 383 395 439 477 507 570 601 731 872 975 1053 1083 1145 1177 1384 1398 2983 3061", "structure_Å": "C1 0.00 0.00 1.58; H2 -1.34 0.00 2.02; N3 1.11 0.55 2.12; C4 2.37 0.09 1.68; C5 3.56 0.77 2.16; H6 4.36 0.12 2.54; H7 3.38 1.65 2.79; O8 -2.50 0.13 1.63; Ir(s) -0.13 -1.21 0.02; Ir(s) -1.53 1.26 0.09; Ir(s) 1.23 1.29 0.04; Ir(s) 2.61 -1.17 0.10; Ir(s) 3.99 1.25 0.10; Ir(s) -2.87 -1.16 0.09"}}, "run_times": ["a search for a fragment's poses with the learned potential PET-MAD (103 atoms): 529 s on 16 vCPUs (Intel Xeon).", "a search for a step's saddles with the learned potential PET-MAD (104 atoms): 1,497 s on 16 vCPUs (Intel Xeon).", "rev-vdW-DF2 search for a saddle and its ends in our DFT code, with the learned potential PET-MAD choosing the steps, 2 runs (104 atoms): 663 to 736 s each on 16 vCPUs (AMD EPYC).", "rev-vdW-DF2 relaxation of a slab in our DFT code (96 atoms): 58 s on 16 vCPUs (AMD EPYC).", "rev-vdW-DF2 single point on a slab in our DFT code, with a search for lower electronic states, 3 runs (96 to 104 atoms): 30 to 486 s each on 16 vCPUs (AMD EPYC).", "r²SCAN+rVV10 single point on a slab in our DFT code, with a search for lower electronic states, 2 runs (96 to 104 atoms): 206 to 247 s each on 16 vCPUs (AMD EPYC).", "optB88-vdW single point on a slab in our DFT code, with a search for lower electronic states, 2 runs (96 to 104 atoms): 52 to 220 s each on 16 vCPUs (AMD EPYC, Intel Xeon).", "RPBE single point on a slab in our DFT code, with a search for lower electronic states, 2 runs (96 to 104 atoms): 39 to 79 s each on 16 vCPUs (AMD EPYC).", "searches for saddles and their ends with a learned potential, and not DFT (104 atoms): 14 s on one shared H100.", "rev-vdW-DF2 force constants of an adsorbate by finite differences in our DFT code, 2 runs (104 atoms): 812 to 1,538 s each on 16 vCPUs (Intel Xeon)."]}